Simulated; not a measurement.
{"material": "A free film of polar orthorhombic (Pca2₁) Hf0.5Zr0.5O2 with (011) faces, 8 layers of cations thick, at +1.5% biaxial strain, bare", "series": ["A free film of polar orthorhombic (Pca2₁) Hf0.5Zr0.5O2 with (011) faces, 8 layers of cations thick, bare. What changes is the strain.", "A free film of a compound in the phase polar orthorhombic (Pca2₁) with (011) faces, 8 layers of cations thick, at +1.5% biaxial strain, bare. What changes is the compound.", "A free film of Hf0.5Zr0.5O2 with faces that come from the fluorite cube's {110}, 8 layers of cations thick, at +1.5% biaxial strain, bare. What changes is the phase and its face.", "A free film of polar orthorhombic (Pca2₁) Hf0.5Zr0.5O2 with (011) faces, 8 layers of cations thick, at +1.5% biaxial strain. What changes is what cancels the polarisation's bound charge."], "method": "Plane-wave PAW DFT in VASP 6.6.1, with static nuclei and a 600 eV cutoff, on a neutral periodic film of Hf8Zr8O32 with 14 Å of vacuum and a dipole correction. It was cut from the crystal's r²SCAN+rVV10 structure (indexed on a cell of 5.248, 5.039 and 5.061 Å at 90.0°, 90.2° and 90.0°), with a face of 5.327 × 7.249 Å at 89.9°. Hf and Zr fill alternate planes, which cross the film. Energies are on a 2×1 k-mesh that is shifted off Γ. Levels are on a 2×2 one with Γ, which can miss a band's edge, and so are HSE06's energies, as differences from r²SCAN+rVV10's. One-shot HSE06 is HSE06's energy and levels on r²SCAN+rVV10's orbitals, without self-consistency. There is no vibrational energy, substrate or electrode. The learned potential PET-MAD, with an electrostatic term of ours, relaxed 975 arrangements of a face on 2 cuts between the layers of cations, with the inside held, and then 78 whole films. It also relaxed 12 starts made from the forms that like films take at another thickness or strain, in a smaller cell or in a like compound, or from its own with Hf and Zr exchanged. This film comes from such a start. With steps from PET-MAD, r²SCAN+rVV10 relaxed 6 structures, and this is the lowest that keeps the phase. The others ended -0.69, -0.69, -2.05, -2.05 and -2.05 eV from it. One that only DFT keeps may have little or no barrier against leaving its phase. No larger cell was searched, and no other phase unless this film or a like one fell into it. Every atom was free, with no symmetry. The other functionals' values are single points on that structure and on its crystal's. By our own marks, a film keeps its phase if at most a twentieth of its middle layers' bonds break, as few are new, and as vectors they lie within 0.35 Å of the crystal's on average. A bond that moves by over 1.2 Å counts as broken.", "known_errors": ["r²SCAN+rVV10's bare surface energies, as means over Wulff shapes, against 17 measured on oxides, nearly all by calorimetry on powders: 28% off on average (our mark is 25%), and 7 are too large in size; the changes between them are 79% off (mark 50%), and 37 of 49 go the right way. This missed our marks. The measurements disagree too: monoclinic ZrO2 has 3.45 J/m² by its heat of solution (Radha et al., 2009), and 1.93 by that of adsorbing water (Drazin and Castro, 2015).", "r²SCAN+rVV10's shifts of the outer atoms, against 18 from diffraction on TiO2, Al2O3, MgO and ZnO: 64% off on average (our mark is 40%), and 12 are too large in size; 16 of 18 have the right sign. This missed our marks.", "The crystals' ionisation energies in HSE06, one-shot or self-consistent, against 9 from photoemission on oxides and GaN: 7% off on average (our mark is 10%), and 3 are too large in size; the changes between them are 71% off (mark 50%), and 24 of 27 go the right way. This missed our marks.", "A search with twice the effort, from another seed, found a lower form, by over 0.02 J/m², in 0 of 40 bare films that keep their phase. The largest gain was 0.00 J/m², or 0% of their mean surface energy.", "The records give the forms so found, but a film with no such start may have missed as much.", "In PBEsol, Quantum ESPRESSO's energies for each area differ from VASP's by 1.1% on average, in 82 of our bare films.", "On average over the 306 of our bare Hf0.5Zr0.5O2 films that had both, one-shot HSE06 differs from self-consistent HSE06 by 0.2% in the energy for each area, +0.05 eV (+0.6%) in the ionisation energy and +0.13 eV (+2.4%) in the gap."], "doubts": ["Some of these results are doubtful; see the notes after them."], "thickness_at_the_crystal's_density_nm": 1.41, "r²SCAN+rVV10_phase": "Of the 81 bonds that its middle has as cut, it has broken 0, and it has made 1 new. As vectors they lie 0.20 Å from the crystal's. The coordination there is 6.4. So it keeps its phase. It is only metastable, as another film that was found lies 2.05 eV a cell (128 meV per cation) lower in r²SCAN+rVV10, at the same lattice. Of the 81 bonds that that one's middle has as cut, it has broken 10, and it has made 8 new. As vectors they lie 0.65 Å from the crystal's. The coordination there is 6.2. So it has left its phase, as it was cut. Of the compound's crystals that we calculated, each turned and strained to fit, the nearest to its middle is tetragonal (P4₂/nmc), with the atoms a root-mean-square 0.26 Å off, and the next is non-polar orthorhombic (Pbcn), at 0.46 Å. That is no close fit.", "energies": {"about": "The film's energy over that of its crystal under the same strain, for the area of its two faces, so it's their mean.", "excess_energy_J_per_m2": {"r²SCAN+rVV10": 2.117, "r²SCAN": 1.865, "PBEsol": 1.754, "LDA": 1.993, "one-shot HSE06": 1.726, "HSE06": 1.72, "spread_as_percent_of_the_main_value": 19}, "the_compound's_usual_phase": "monoclinic (P2₁/c)", "the_film's_energy_over_that_phase's_crystal_meV_per_cation": {"r²SCAN+rVV10": 693.6, "r²SCAN": 627.7, "PBEsol": 602.6, "LDA": 681.0, "one-shot HSE06": 602.7, "HSE06": 601.2}, "its_own_crystal's_part_of_that_meV_per_cation": {"r²SCAN+rVV10": 55.8, "r²SCAN": 65.7, "PBEsol": 74.2, "LDA": 80.7, "one-shot HSE06": 82.8, "HSE06": 83.2}}, "r²SCAN+rVV10_stress": {"about": "The film's stress beyond its crystal's, as the mean of its two faces. It's positive where a face would shrink, and x is along the cell's first axis.", "excess_stress_N_per_m": {"xx": -2.39, "yy": 3.33, "xy": -1.65}, "the_crystal's_own_GPa": {"xx": 5.83, "yy": 4.96, "xy": 0.04}}, "r²SCAN+rVV10_polarisation": {"the_crystal's_bound_charge_by_formal_charges": "0.84 e on each face of the cell (35 μC/cm²), positive on the bottom", "cations'_mean_shift_against_the_anions_along_x_y_and_the_normal_A": {"in_the_crystal": [0.016, 0.204, -0.185], "in_the_film's_middle": [0.037, 0.213, -0.075]}, "about_that_shift": "The film's is the crystal's, plus the mean change in each middle cation's offset from the centre of the 8 anions that are its nearest in the unstrained crystal.", "that_shift_in_the_middle_along_the_crystal's_as_percent_of_it": 76}, "levels_eV": {"the_top's_vacuum_over_the_bottom's": {"r²SCAN+rVV10": 1.64, "r²SCAN": 1.64, "PBEsol": 1.48, "LDA": 1.48, "HSE06": 1.79}, "about_the_edges": "Against the vacuum beside each face. The film's own edges are its last filled and first empty levels, wherever in the film they lie. The crystal's edges are those of the bulk, placed by the mean potential at the middle layers' cations, so they leave out surface states and confinement.", "the_film's_own_edges": {"r²SCAN+rVV10": {"top": {"ionisation_energy": 6.34, "electron_affinity": 3.43}, "bottom": {"ionisation_energy": 4.7, "electron_affinity": 1.79}, "gap": 2.91}, "one-shot HSE06": {"top": {"ionisation_energy": 7.09, "electron_affinity": 3.03}, "bottom": {"ionisation_energy": 5.45, "electron_affinity": 1.38}, "gap": 4.07}, "HSE06": {"top": {"ionisation_energy": 7.03, "electron_affinity": 3.25}, "bottom": {"ionisation_energy": 5.25, "electron_affinity": 1.47}, "gap": 3.78}}, "the_crystal's_edges": {"r²SCAN+rVV10": {"top": {"ionisation_energy": 7.26, "electron_affinity": 2.72}, "bottom": {"ionisation_energy": 5.62, "electron_affinity": 1.08}, "gap": 4.54}, "one-shot HSE06": {"top": {"ionisation_energy": 8.01, "electron_affinity": 2.23}, "bottom": {"ionisation_energy": 6.37, "electron_affinity": 0.58}, "gap": 5.78}, "HSE06": {"top": {"ionisation_energy": 8.04, "electron_affinity": 2.36}, "bottom": {"ionisation_energy": 6.25, "electron_affinity": 0.57}, "gap": 5.68}}}, "r²SCAN+rVV10_structure": {"about": "Coordinations are Hoppe's effective ones, with their weighted bond lengths. An anion's charge is Bader's, with its hydrogens'. A face's anions are those down to 1.2 Å under its outer layer of cations.", "space_group_within_0.05_A": "P1", "its_cut_leaves_two_like_faces": false, "the_crystal": {"coordination": 6.7, "bond_A": 2.146, "bader_charge_e": 2.67, "anions": ["4 O on 3 cations at 2.12 Å, -1.33 e", "4 O on 4 cations at 2.20 Å, -1.35 e"]}, "layers_of_cations_from_the_top": {"coordination": [5.2, 6.1, 6.4, 6.3, 6.5, 6.5, 6.3, 4.4], "bond_A": [2.087, 2.135, 2.128, 2.129, 2.138, 2.137, 2.131, 2.038], "bader_charge_e": [2.61, 2.66, 2.67, 2.67, 2.67, 2.67, 2.65, 2.57]}, "spacings_between_them_A": [1.45, 1.965, 1.676, 1.842, 1.761, 1.734, 1.726], "their_changes_from_the_crystal's_percent": [-18.3, 12.1, -5.6, 5.1, -0.8, -1.1, -2.8], "each_face's_anions_and_any_foreign_ones_inside": {"top": ["2 O on 2 cations at 2.01 Å, -1.25 e", "3 O on 3 cations at 2.13 Å, -1.32 e"], "bottom": ["2 O on 2 cations at 2.01 Å, -1.26 e", "2 O on 3 cations at 2.17 Å, -1.34 e"]}, "cell_A": [[5.327, 0.0, 0.0], [0.018, 7.249, 0.0], [0.0, 0.0, 27.6]], "fractional_positions": {"O": "0.0723 0.7368 0.7467; 0.2005 0.2488 0.7302; 0.6156 0.6175 0.7262; 0.7371 0.2016 0.7227; 0.3336 0.9645 0.6789; 0.8326 0.8994 0.6646; 0.2426 0.5045 0.6641; 0.7549 0.4592 0.6535; 0.1165 0.2192 0.6141; 0.6110 0.1531 0.6031; 0.1916 0.7506 0.5983; 0.6943 0.7120 0.5925; 0.3291 0.4674 0.5502; 0.8310 0.4040 0.5360; 0.2535 0.0044 0.5334; 0.7488 0.9702 0.5287; 0.0985 0.7217 0.4877; 0.5953 0.6516 0.4713; 0.1864 0.2548 0.4692; 0.6840 0.2176 0.4644; 0.2895 0.9654 0.4145; 0.8106 0.9039 0.4137; 0.2332 0.5205 0.4055; 0.7309 0.4694 0.3954; 0.1018 0.2360 0.3628; 0.5952 0.1292 0.3478; 0.7312 0.7358 0.3361; 0.2283 0.7440 0.3339; 0.2970 0.4310 0.2872; 0.9241 0.0701 0.2812; 0.7679 0.4514 0.2786; 0.4680 0.9296 0.2533", "Hf": "0.0234 0.9914 0.7213; 0.5129 0.7166 0.6632; 0.0094 0.4923 0.5980; 0.5058 0.2286 0.5357; 0.9997 0.9989 0.4733; 0.5042 0.7334 0.4030; 0.0102 0.4924 0.3370; 0.5888 0.1799 0.2793", "Zr": "0.9540 0.4869 0.7203; 0.4643 0.2455 0.6734; 0.9464 0.9832 0.5962; 0.4416 0.7436 0.5371; 0.9345 0.4846 0.4660; 0.4327 0.2602 0.4087; 0.9854 0.9794 0.3490; 0.4988 0.6758 0.2817"}}, "notes_on_the_results": {"doubts": ["By formal charges, the crystal's polarisation and any moved ions leave over 11 μC/cm² on each face. So its energy and stress include those of the field and the changed polarisation throughout it, and aren't its faces' own.", "Any faces with which it leaves its phase are passed over, so its faces needn't be those that it has at other thicknesses.", "No barrier towards the lower film was calculated, so this one may only rest on a shoulder on the way there."]}, "run_times": ["a crystal's r²SCAN+rVV10 relaxation in VASP, with steps from PET-MAD, 6 runs (12 to 24 atoms): 246 to 776 s each on 16 vCPUs (AMD EPYC, Intel Xeon).", "a search of the faces with the learned potential PET-MAD, 2 runs (48 atoms): 420 to 821 s each on 16 vCPUs (Intel Xeon).", "a film's r²SCAN+rVV10 relaxation in VASP, with steps from PET-MAD, 10 runs (48 atoms): 618 to 2,189 s each on 16 vCPUs (AMD EPYC, Intel Xeon).", "relaxations with the learned potential PET-MAD (48 atoms): 123 s on 8 vCPUs (AMD EPYC).", "a film's single points in VASP, in r²SCAN+rVV10, r²SCAN, PBEsol and the LDA, with Bader's charges by critic2 (48 atoms): 690 s on 16 vCPUs (AMD EPYC).", "a film's one-shot HSE06 single point in VASP, after one in r²SCAN+rVV10 (48 atoms): 578 s on 16 vCPUs (Intel Xeon).", "a film's HSE06 single point in VASP, after one in r²SCAN+rVV10 (48 atoms): 4,212 s on 32 vCPUs (Intel Xeon).", "a crystal's single points in VASP, in r²SCAN+rVV10, r²SCAN, PBEsol and the LDA, with Bader's charges by critic2, 2 runs (12 atoms): 135 to 179 s each on 8 vCPUs (AMD EPYC).", "a crystal's one-shot HSE06 single point in VASP, after one in r²SCAN+rVV10, 4 runs (12 atoms): 174 to 293 s each on 8 vCPUs (AMD EPYC).", "a crystal's HSE06 single point in VASP, after one in r²SCAN+rVV10, 4 runs (12 atoms): 929 to 1,441 s each on 32 vCPUs (AMD EPYC).", "a crystal's single points in VASP, in r²SCAN+rVV10, r²SCAN, PBEsol and the LDA, with Bader's charges by critic2, 2 runs (12 atoms): 169 to 322 s each on 16 vCPUs (AMD EPYC)."]}